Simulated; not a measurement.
{"formula": "CaCO3", "space_group": "R-3c", "property": "the electronic and static permittivities, Born charges and optical vibrations at Γ", "method": {"name": "a repeat of the dielectric response, starting from the crystal as relaxed in r²SCAN", "program": "VASP 6.6.1", "run_in": "r²SCAN", "the_first_calculation_was_run_in": "r²SCAN", "as_run": ["VASP calculated the response to a field from finite fields, and the vibrations at Γ from displacements in r²SCAN, for the crystal as our DFT code relaxed it."], "by_quantity": ["birefringence: r²SCAN, of the electrons alone, at long wavelengths; in size", "refractive index: r²SCAN, of the electrons alone, at long wavelengths"], "the_first_calculation_in_general": "Perturbation theory gives the electronic permittivity and, except in most magnets, the Born charges. Where it can't take the ground state's functional, another stands in. Harmonic vibrations give the ions' part. Against measurements, r²SCAN's electronic permittivity was typically 5% off (HSE06's 2%), at worst 31% high or 66% low, and the top frequency 3%. Across 120 crystals, r²SCAN's static permittivity was typically 4% off below 20, and 21% above. Our DFT code gives the electrons' response and force constants. A repeat uses VASP. Our own scripts take slopes where runs give only forces or Berry phases, impose symmetry and sum rules, find the modes, and apply Gonze and Lee's formulas.", "caveats": ["VASP's response to a field is on a fixed k-mesh, and unlike our DFT code's has no test of its own error."]}, "notes": ["VASP calculated the response to a field from finite fields, and the vibrations at Γ from displacements in r²SCAN, for the crystal as our DFT code relaxed it.", "VASP's response to a field is on a fixed k-mesh, and unlike our DFT code's has no test of its own error. We set its finite fields up to 2.5 times as strong as those from which VASP warns of tunnelling."], "values": {"electronic_permittivity": 2.63, "static_permittivity": 8.5, "refractive_index": 1.62, "birefringence": 0.17, "lowest_optical_vibration_at_Γ_in_cm⁻¹": 95, "highest_vibration_at_Γ_without_the_longitudinal_shift_in_cm⁻¹": 1436, "highest_vibration_at_Γ_with_the_longitudinal_shift_in_cm⁻¹": 1554}, "structure": {"cell": {"a": 5.003, "c": 16.97}, "sites": [["Ca", "6b", 0, 0, 0], ["C", "6a", 0, 0, 0.25], ["O", "18e", 0.2571, 0, 0.25]], "relaxed_in": "r²SCAN", "starting_structure": "a measured one from the Crystallography Open Database"}, "notes_on_the_results": {"notes": ["Electronic permittivity ε∞, with the ions held: 2.81 in the plane of a and b and 2.26 along c, with a mean of 2.63. Well below the gap and above the vibrations, the mean gives a refractive index of 1.620, and the birefringence is 0.170, with the lower index for a field along c.", "Born charges in e, as means over directions: Ca +2.45, C +2.28 (principal values +0.32, +3.26 and +3.26), O −1.58 (principal values −2.59, −1.34 and −0.80).", "Static permittivity, with the ions free and the cell held: 8.92 in the plane of a and b and 7.68 along c, with a mean of 8.51. Of the 5.88 that the ions add to the mean, 1.69 comes from the vibration at 100 cm⁻¹ (kinetic energy 72% O and 27% Ca), 1.31 from that at 295 cm⁻¹ (51% O and 44% Ca) and 1.22 from that at 95 cm⁻¹ (80% O and 19% Ca). The polar vibrations' mean frequency, weighted by what each adds and taken over inverse squares, is 132 cm⁻¹.", "Optical vibrations at Γ, without the longitudinal shift, run from 95 to 1436 cm⁻¹, and number 27. The lowest one's kinetic energy is 80% O and 19% Ca, and the highest one's 74% C and 26% O. With the field that a long polar wave brings, the highest frequency in any direction is 1554 cm⁻¹."]}, "run_times": {"this_calculation": ["VASP, r²SCAN finite-field permittivity and Born charges with their ground state (10 atoms, 4×4×4 k-mesh): 14 min on 16 vCPUs (AMD EPYC).", "VASP, r²SCAN forces in one displaced cell for Γ phonons, 5 runs (10 atoms, 108 k-points): 67 to 85 s each on 16 vCPUs, summing to 6.3 min.", "Together these used 5.5 vCPU-hours."]}}